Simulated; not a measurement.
{"formula": "Y2Au2GeSi", "space_group": "P-6m2", "property": "relaxed structure and formation energy", "method": {"name": "r²SCAN", "program": "our DFT code", "known_error": "On alloys and other crystals with few anions or none in our tests, it missed measured formation enthalpies by 0.05 eV per atom and volumes by 1.5% on average. Its competing phases and elements may have used any of our builds. Put on one zero, their energies agreed within 0.13 meV per atom in nine of ten, but about one magnetic run in fifty ended in another state."}, "notes": ["A learned potential took the relaxation's first steps, and DFT finished it. No distortion of lower symmetry was looked for, except any that an order of spins or orbitals brings, so the crystal may be unstable against one.", "The values with spin–orbit coupling rest on a further run, with no atom moved. All the others leave it out. In our tests on six compounds, our DFT code and VASP differed by 0.01 eV per atom on average in the coupling's effect on the formation energy.", "The hull is built from a list of measured and predicted phases of these elements, in the same method. Most of those were relaxed by a learned potential and then loosely by DFT, which in a few left the potential's cell as it was.", "In our tests the cohesive energies of 22 transition metals missed by 0.4 eV per atom on average, and a compound carries its elements' errors in proportion.", "The states at the Fermi level are averaged over about 0.1 eV.", "A label such as Au1 counts that element's sites, in the structure's order.", "The formation energy is relative to hcp Y (ferromagnetic in r²SCAN, unlike the real metal; the moments lower that metal by about 40 meV per Y atom), fcc Au, diamond Ge and diamond Si.", "Our list of phases has no other structure of this formula, so none was compared."], "values": {"formation_energy_eV_per_atom": -0.901, "energy_above_hull_meV_per_atom": 18, "cohesive_energy_eV_per_atom": 4.84, "band_gap_eV": 0.0, "states_at_fermi_level_per_eV_per_atom": 0.38, "unenhanced_sommerfeld_coefficient_mJ_per_K2_per_mol_of_atoms": 0.89, "density_g_per_cm3": 8.86, "volume_Å3_per_atom": 21.0, "magnetic_order": "none", "formation_energy_with_spin_orbit_eV_per_atom": -0.929, "band_gap_with_spin_orbit_eV": 0.0, "states_at_fermi_level_with_spin_orbit_per_eV_per_atom": 0.38, "dimensions_of_bonding": 3, "is_polar": false, "nearest_neighbours_Å": {"Au–Ge": 2.49, "Au–Si": 2.49, "Y–Au": 3.16}, "neighbours": {"Y": "6 Au (3 at 3.16 and 3 at 3.17 Å), 3 Si at 3.16 Å and 3 Ge at 3.17 Å", "Au1": "3 Si at 2.49 Å and 6 Y at 3.16 Å", "Au2": "3 Ge at 2.49 Å and 6 Y at 3.17 Å", "Ge": "3 Au at 2.49 Å and 6 Y at 3.17 Å", "Si": "3 Au at 2.49 Å and 6 Y at 3.16 Å"}, "shortest_distances_of_other_pairs_Å": {"Y–Y": 3.89}, "lowest_mixture_of_other_formulas": [{"formula": "YAuGe", "space_group": "P6_3mc", "share_of_atoms": 0.5, "formation_energy_eV_per_atom": -0.919, "structure_is_from": "the Materials Project"}, {"formula": "YAuSi", "space_group": "P6_3mc", "share_of_atoms": 0.5, "formation_energy_eV_per_atom": -0.918, "structure_is_from": "the Materials Project"}], "energy_above_that_mixture_meV_per_atom": 18}, "structure": {"cell": {"a": 4.31, "c": 7.833}, "sites": [["Y", "2g", 0, 0, 0.2484], ["Au", "1c", "1/3", "2/3", 0], ["Au", "1f", "2/3", "1/3", 0.5], ["Ge", "1d", "1/3", "2/3", 0.5], ["Si", "1e", "2/3", "1/3", 0]], "relaxed_in": "r²SCAN", "before_relaxation": {"source": "a calculated one from the Open Quantum Materials Database", "space_group": "P-6m2", "cell": {"a": 4.358, "c": 7.759}, "sites": [["Y", "2g", 0, 0, 0.248], ["Au", "1c", "1/3", "2/3", 0], ["Au", "1f", "2/3", "1/3", 0.5], ["Ge", "1d", "1/3", "2/3", 0.5], ["Si", "1e", "2/3", "1/3", 0]]}}, "notes_on_the_results": {"notes": ["No lower state came from starting with parallel spins."]}, "run_times": {"relaxation_and_ground_state": ["The learned potential PET-MAD, first guess at the structure, which DFT may not use (6 atoms): 11 s on 4 vCPUs (AMD EPYC).", "Our DFT code, r²SCAN single point, 5 runs (6 atoms): from 7 s (320 k-points, light settings) to 14 s (1,008 k-points) on 4 vCPUs (AMD EPYC), summing to 53 s.", "Our DFT code, r²SCAN relaxation (6 atoms, 405 k-points, 5 steps): 15 s on 4 vCPUs (AMD EPYC).", "Our DFT code, r²SCAN single point with band energies (6 atoms, 405 k-points, bands at 155 k-points): 15 s on 4 vCPUs (AMD EPYC).", "Our DFT code, r²SCAN single point with density of states (6 atoms, 196 k-points, 1,568-point k-mesh for the density of states): 16 s on 4 vCPUs (AMD EPYC).", "Our DFT code, r²SCAN+SOC single point with density of states (6 atoms, 196 k-points, 1,568-point k-mesh for the density of states): 17 s on 16 vCPUs (Intel Xeon).", "Together these used 12 vCPU-minutes."]}}